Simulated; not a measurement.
{"formula": "Tl2NiHfO6", "space_group": "R3", "property": "orbital make-up of the electronic states", "method": {"name": "r²SCAN+U (U = 2.4 eV on Ni), with Löwdin's projections of the states", "program": "our DFT code", "known_error": "In our tests on eleven compounds of Cr to Ni, VASP's U, which acts on other orbitals than our DFT code's, gave the d states 1 to 9 points more of the valence edge, in one made the lowest empty state another band's, and moved the d states' centre up by up to 0.4 eV and the anion's p down by up to 0.6 in the five where those were compared, while another choice of orbitals often changes a share by 10 to 60% of itself."}, "notes": ["Our DFT code projects the states on free atoms' orbitals, made orthogonal by Löwdin's method, and our own script averages over energy, so counts and shares are approximate.", "A shell's centre is the mean energy of the middle 80% of its filled states, over all its element's atoms, and its marks are the means around their 10% and 90% points. Its count includes its share of the bonds, so a formally empty shell has one too.", "What a shell has below the lowest energy that is counted, as in the 2s bands of N, O and F, is left out, so its count can be short.", "Energies are from the valence-band top, and states are counted down to −12 eV, or −17 for Tl 6s. A shell may have gaps between its marks, so its centre is a mean and needn't be a level. Weight in a distant band can pull a mark far out, and the centre too.", "The U lowers the filled states of the shell that it acts on and raises the empty ones, so these figures depend on its size.", "The shares of the highest filled and the lowest empty state are means over any states that are degenerate with them. Those within 0.3 eV can differ, since a flatter band nearby can outweigh that state.", "The rest of the states lies in shells that aren't named, such as most elements' outer s, or in no orbital, as between the atoms. Most metals' empty p shells aren't projected on, so their neighbours' counts and shares take in part of that weight.", "These states are calculated without spin–orbit coupling, which would split Hf 5d and Tl 6p.", "The remaining notes are on the crystal's structure and ground state.", "In our tests on oxides of divalent Mn or Ni, the gap in r²SCAN with a U was mostly too narrow, by up to 1.8 eV.", "r²SCAN+U can choose the wrong magnetic order, or give one to a crystal that really has none."], "structure": {"cell": {"a": 5.504, "c": 14.324}, "sites": [["Tl", "3a", 0, 0, 0], ["Tl", "3a", 0, 0, 0.4908], ["Ni", "3a", 0, 0, 0.7174], ["Hf", "3a", 0, 0, 0.2223], ["O", "9b", 0.0568, 0.709, 0.2928], ["O", "9b", 0.0594, 0.3505, 0.792]], "relaxed_in": "r²SCAN+U (U = 2.4 eV on Ni)", "starting_structure": "a calculated one from the Alexandria database"}, "values": {"filled_shells": {"Tl 6s": {"electrons_per_atom": 0.8, "centre_eV": -5.46, "lower_mark_eV": -6.2, "upper_mark_eV": -2.8}, "Tl 6p": {"electrons_per_atom": 0.7, "centre_eV": -3.22, "lower_mark_eV": -5.3, "upper_mark_eV": -1.4}, "Ni 3d": {"electrons_per_atom": 8.2, "centre_eV": -2.25, "lower_mark_eV": -4.8, "upper_mark_eV": -0.5}, "Hf 5d": {"electrons_per_atom": 1.7, "centre_eV": -3.5, "lower_mark_eV": -6.2, "upper_mark_eV": -1.4}, "O 2p": {"electrons_per_atom": 5.0, "centre_eV": -2.38, "lower_mark_eV": -5.1, "upper_mark_eV": -0.6}}, "shares_within_0.3_eV_of_the_valence_band_top_percent": {"O 2p": 71, "Ni 3d": 23, "Hf 5d": 1, "Tl 6p": 1, "the rest": 4}, "shares_within_0.3_eV_of_the_conduction_band_bottom_percent": {"O 2p": 39, "Tl 6s": 29, "Tl 6p": 2, "the rest": 28}, "shares_of_the_highest_filled_state_percent": {"O 2p": 71, "Ni 3d": 25, "Tl 6p": 1, "the rest": 4}, "shares_of_the_lowest_empty_state_percent": {"O 2p": 36, "Tl 6s": 30, "the rest": 33}}, "ground_state": {"method": "r²SCAN+U", "program": "our DFT code", "energy_above_hull_meV_per_atom": 79, "magnetic_order": "antiferromagnetic"}, "notes_on_the_results": {"notes": ["The remaining notes are on the crystal's structure and ground state.", "The crystal's relaxation began in space group C2 with 10 atoms in the primitive cell, and didn't keep that symmetry, though it ended within 0.03 Å of some that it had lacked."]}, "run_times": {"this_property": ["Our DFT code, r²SCAN+U single point with density of states (20 atoms, 144 k-points, 864-point k-mesh for the density of states, spin-polarised): 9.6 min on 16 vCPUs (Intel Xeon)."]}}